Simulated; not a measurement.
{"material": "W on CdZnTe₂(110)", "family": "semiconductors under one contact", "design": {"semiconductor": "CdZnTe2", "face": "(110)", "contact": "W"}, "name": "W on CdZnTe₂(110)", "semiconductor": "CdZnTe2", "semiconductor_face": "(110)", "contact": "W", "contact_structure": "bcc", "contact_space_group": "Im-3m", "spin": "none, so any magnetic order is left out", "terminating_element": null, "segregated_element": null, "method": "Periodic cells of alternating semiconductor and contact, each with two interfaces and its own orientation of the contact, which takes the strain. The learned potential PET-MAD chose each cell's endings and arrangement. Our DFT code then relaxed all but the semiconductor's middle in r²SCAN (PAW, 480 eV). A barrier joins r²SCAN's Fermi level to the bulk's HSE06 band edges through the electrostatic potential in that middle, with spin–orbit coupling in the valence edge. It and the interface energy are means of the cell's two interfaces. The interface energy is against the bulk semiconductor and the strained contact, whose strain energy is the learned potential's, at the chemical potentials given, which are in the middle of any range that is left free, and against the pure element for any added atoms. That with no reservoir has each cell at the potentials that favour it least, of those that the two crystals allow with the difference between the two mixed elements held as given. A relaxation has settled once its forces are under 0.12 eV/Å and the next step promises under 0.03 eV, or once they are under 0.35 eV/Å and two steps have gained under 0.03 eV.", "check_against_measurements": {"summary": "The calculated electron barriers were compared with 84 published values, for cleanly laid metals and a few silicides on 16 semiconductors, and their difference between two semiconductors under one contact was 0.42 eV off (root mean square), or 0.38 eV without two partly finished cases. Diamond, SiC, GaN and ZnO were then set aside, as their barriers had been 0.6 to 1.2 eV off in separate checks of changing the contact, and on the other eleven it was 0.30 eV off, against 0.58 eV for predicting none, with barriers that were 0.16 eV too low on average, and nearly 0.4 eV on ZnS, ZnTe and CdTe. The difference between two contacts on one III–V crystal was worse than predicting none, and so was that between two nitrides or other such compounds on Si or Ge. On Ge, counting a later comparison, six of the seven contacts that were calculated under 0.35 eV measure 0.49 to 0.60. The ordered alloys, InAs, GaSb, AlSb, AlP, BP, BAs, BeTe, CdSe, the polar faces of CdS, compound contacts on any of these but Si and Ge, hole barriers, interface energies and the effect of changing the face are unchecked.", "properties": {"electron barrier": {"bar": "missed, with an error in a change of 0.42 eV, against a bar of 0.40 and 1.50 for predicting no change, once two partly finished cases are counted", "least_change_taken_as_resolved": "0.45 eV"}}, "failed": {"a barrier's change between two contacts on one III–V crystal": "an error in a change of 0.22 eV, against a bar of 0.40 and 0.17 for predicting no change", "a barrier's change between two nitrides or other such compounds on Si or Ge": "an error in a change of 0.36 eV, against a bar of 0.40 and 0.26 for predicting no change"}}, "notes": ["every interface is clean and at 0 K; the search lets the outer 3 to 4 Å of each crystal mix, which for a reactive metal can take up most or all of the contact, as that may be only 11 Å thick", "the search is short and can miss the lowest arrangement, and the barriers have no image lowering or band bending", "the k-mesh is shifted to leave out the zone's centre, so states at a band's very edge aren't sampled; a negative barrier means that the Fermi level lies in the band, and its size is rough", "VASP supplied the band edges' small steps from the k-mesh to the true extrema, and the spin–orbit shift", "the two mixed elements' chemical potentials differ as the energies of formation of CdTe and ZnTe do, or as nearly as the contact allows", "CdZnTe₂ is an ordered crystal, which stands for the alloy with equal parts", "a parent compound's calculated gap is 0.2 to 0.4 eV too narrow, so this crystal's is probably narrower than the real alloy's"], "caution": "Some of these results are doubtful; see the notes after them.", "electron_barrier_eV": 0.27, "hole_barrier_eV": 1.21, "hse06_band_gap_eV": 1.48, "interface_energy_J_per_m2": 2.09, "interface_energy_with_no_reservoir_J_per_m2": 2.3, "values_are": "means over the cells", "cells_without_a_result": 0, "barrier_standard_error_eV": 0.32, "barrier_standard_error_is": "from the difference between a cell's two interfaces", "chemical_potentials_against_the_elements_eV": {"Cd": -0.56, "Zn": -0.56, "Te": -0.56, "W": 0.0}, "cells": [{"contact_face": "(110)", "contact_strains_percent": [0.6, -0.3], "area_angstrom2": 85.5, "formula": "Cd18Te43W72Zn20", "electron_barrier_eV": 0.46, "hole_barrier_eV": 1.01, "interface_energy_J_per_m2": 2.02, "rough_electron_barriers_at_the_semiconductors_upper_and_lower_faces_from_the_field_in_its_middle_eV": [1.11, -0.18], "k_mesh": [4, 2, 1], "largest_force_eV_per_angstrom": 0.073, "relaxation_settled": true, "thickest_mixed_layer_angstrom": 0.0, "contact_atoms": 72, "contact_atoms_over_3.6_angstrom_from_the_semiconductors": 48, "structure_from_the_learned_potential": {"lattice_angstrom": [[4.468, 6.376, 0.0], [-8.936, 6.376, 0.0], [4.727, -1.806, 42.982]], "species": ["W", "W", "W", "W", "W", "W", "W", "W", "W", "W", "W", "W", "W", "W", "W", "W", "W", "W", "W", "W", "W", "W", "W", "W", "Zn", "Te", "Te", "Zn", "Te", "Zn", "Te", "Te", "Te", "Te", "Te", "Cd", "Cd", "Cd", "Zn", "Te", "Zn", "Te", "Zn", "Te", "Te", "Cd", "Te", "Cd", "Te", "Cd", "Zn", "Te", "Zn", "Te", "Zn", "Te", "Te", "Cd", "Te", "Cd", "Te", "Cd", "Zn", "Te", "Zn", "Te", "Zn", "Te", "Te", "Cd", "Te", "Cd", "Te", "Cd", "Zn", "Te", "Zn", "Te", "Zn", "Te", "Te", "Cd", "Te", "Cd", "Te", "Cd", "Zn", "Zn", "Te", "Te", "Zn", "Te", "Cd", "Cd", "Te", "Te", "Te", "Cd", "Te", "Zn", "Te", "Te", "Zn", "Te", "Te", "W", "W", "W", "W", "W", "W", "W", "W", "W", "W", "W", "W", "W", "W", "W", "W", "W", "W", "W", "W", "W", "W", "W", "W", "W", "W", "W", "W", "W", "W", "W", "W", "W", "W", "W", "W", "W", "W", "W", "W", "W", "W", "W", "W", "W", "W", "W", "W"], "cartesian_positions_angstrom": [[-0.068, 5.179, -17.162], [2.938, 6.246, -17.101], [-3.047, 4.112, -17.096], [-7.501, 7.308, -17.073], [-2.298, 6.796, -17.082], [-0.808, 2.514, -17.087], [0.689, 7.853, -17.087], [2.188, 3.578, -17.073], [-4.518, 8.379, -17.051], [-1.534, 9.44, -17.058], [-5.248, 5.722, -17.042], [-3.79, 11.017, -17.028], [1.403, 5.683, -14.976], [-1.553, 4.668, -14.958], [-0.798, 7.249, -14.924], [0.666, 3.124, -14.913], [-2.278, 1.945, -14.885], [-6.745, 5.19, -14.864], [-3.786, 6.271, -14.85], [-5.269, 10.521, -14.812], [-6.05, 7.869, -14.797], [-0.027, 0.411, -14.803], [-2.988, 8.937, -14.764], [-4.502, 3.607, -14.73], [-0.193, 5.413, -12.797], [2.63, 6.387, -12.713], [-2.542, 3.57, -12.704], [-5.349, 5.342, -12.65], [-4.419, 8.037, -12.614], [-3.536, 11.406, -12.62], [-1.17, 8.542, -12.598], [1.147, 1.845, -12.597], [0.02, 5.041, -10.095], [-4.358, 11.111, -10.049], [-4.584, 5.075, -9.968], [-6.756, 9.594, -10.092], [-2.087, 9.483, -9.824], [-2.276, 3.489, -9.701], [-4.575, 6.445, -7.713], [-2.245, 7.743, -7.742], [-8.895, 6.326, -7.834], [-6.768, 7.894, -7.865], [0.028, 6.39, -7.768], [2.267, 7.81, -7.863], [-4.468, 4.912, -5.585], [-2.234, 9.564, -5.585], [-4.468, 11.288, -5.585], [2.234, 3.188, -5.585], [0.0, 4.912, -5.585], [-2.234, 3.188, -5.585], [-4.468, 6.376, -3.351], [-2.234, 7.841, -3.351], [-8.936, 6.376, -3.351], [-6.702, 7.841, -3.351], [0.0, 6.376, -3.351], [2.234, 7.841, -3.351], [-4.468, 4.912, -1.117], [-2.234, 9.564, -1.117], [-4.468, 11.288, -1.117], [2.234, 3.188, -1.117], [0.0, 4.912, -1.117], [-2.234, 3.188, -1.117], [-4.468, 6.376, 1.117], [-2.234, 7.841, 1.117], [-8.936, 6.376, 1.117], [-6.702, 7.841, 1.117], [0.0, 6.376, 1.117], [2.234, 7.841, 1.117], [-4.468, 4.912, 3.351], [-2.234, 9.564, 3.351], [-4.468, 11.288, 3.351], [2.234, 3.188, 3.351], [0.0, 4.912, 3.351], [-2.234, 3.188, 3.351], [-4.468, 6.376, 5.585], [-2.234, 7.841, 5.585], [-8.936, 6.376, 5.585], [-6.702, 7.841, 5.585], [0.0, 6.376, 5.585], [2.234, 7.841, 5.585], [-4.469, 4.912, 7.8], [-2.255, 9.586, 7.793], [-4.5, 11.282, 7.821], [2.241, 3.074, 7.946], [0.04, 4.898, 7.772], [-2.211, 3.222, 7.776], [-4.582, 6.558, 9.884], [-8.845, 6.442, 10.038], [2.24, 7.845, 9.989], [-2.199, 7.794, 10.018], [0.062, 6.354, 10.018], [-6.719, 7.935, 10.293], [-2.396, 9.964, 11.718], [-2.15, 3.555, 11.792], [0.401, 4.526, 11.859], [-4.882, 11.092, 12.017], [-4.479, 5.03, 12.161], [1.002, 5.016, 14.504], [0.427, 1.16, 14.632], [-5.146, 11.45, 14.657], [-5.436, 8.436, 14.696], [-1.481, 6.832, 14.706], [-4.509, 5.667, 14.73], [-2.457, 10.129, 14.864], [-2.162, 3.278, 14.899], [-2.742, 5.484, 16.857], [-7.244, 8.701, 16.849], [-1.288, 1.26, 16.866], [-4.301, 9.765, 16.893], [-7.962, 6.002, 16.899], [0.183, 6.558, 16.972], [2.41, 5.007, 16.97], [-2.011, 8.221, 16.99], [-4.962, 7.067, 17.012], [-0.507, 3.901, 17.027], [-5.674, 4.473, 17.085], [-3.566, 2.807, 17.119], [-4.989, 11.882, 19.137], [0.203, 1.762, 19.142], [-3.507, 7.63, 19.172], [-6.498, 6.583, 19.165], [-1.28, 6.036, 19.178], [-2.023, 3.372, 19.186], [-5.755, 9.222, 19.167], [0.966, 4.431, 19.19], [1.7, 7.082, 19.197], [-2.773, 10.292, 19.203], [-0.558, 8.676, 19.241], [-4.232, 4.982, 19.241], [2.439, 4.97, 21.414], [-7.244, 8.686, 21.406], [-7.99, 6.039, 21.408], [0.211, 6.56, 21.43], [-0.534, 3.903, 21.428], [-1.281, 1.248, 21.41], [-2.027, 8.153, 21.436], [-2.766, 5.5, 21.43], [-3.51, 2.839, 21.45], [-4.267, 9.755, 21.405], [-5.009, 7.099, 21.424], [-5.75, 4.444, 21.43], [0.946, 4.441, 23.667], [0.198, 1.783, 23.67], [-5.014, 11.886, 23.647], [-1.28, 6.03, 23.686], [-2.025, 3.373, 23.68], [1.696, 7.1, 23.685], [-3.513, 7.623, 23.655], [-4.254, 4.968, 23.679], [-0.533, 8.685, 23.679], [-5.76, 9.221, 23.649], [-6.499, 6.565, 23.649], [-2.772, 10.286, 23.653]]}, "structure_relaxed_in_r2scan": {"lattice_angstrom": [[4.468, 6.376, 0.0], [-8.936, 6.376, 0.0], [4.734, -1.788, 42.978]], "species": ["W", "W", "W", "W", "W", "W", "W", "W", "W", "W", "W", "W", "W", "W", "W", "W", "W", "W", "W", "W", "W", "W", "W", "W", "Zn", "Te", "Te", "Zn", "Te", "Zn", "Te", "Te", "Te", "Te", "Te", "Cd", "Cd", "Cd", "Zn", "Te", "Zn", "Te", "Zn", "Te", "Te", "Cd", "Te", "Cd", "Te", "Cd", "Zn", "Te", "Zn", "Te", "Zn", "Te", "Te", "Cd", "Te", "Cd", "Te", "Cd", "Zn", "Te", "Zn", "Te", "Zn", "Te", "Te", "Cd", "Te", "Cd", "Te", "Cd", "Zn", "Te", "Zn", "Te", "Zn", "Te", "Te", "Cd", "Te", "Cd", "Te", "Cd", "Zn", "Zn", "Te", "Te", "Zn", "Te", "Cd", "Cd", "Te", "Te", "Te", "Cd", "Te", "Zn", "Te", "Te", "Zn", "Te", "Te", "W", "W", "W", "W", "W", "W", "W", "W", "W", "W", "W", "W", "W", "W", "W", "W", "W", "W", "W", "W", "W", "W", "W", "W", "W", "W", "W", "W", "W", "W", "W", "W", "W", "W", "W", "W", "W", "W", "W", "W", "W", "W", "W", "W", "W", "W", "W", "W"], "cartesian_positions_angstrom": [[-0.059, 5.16, -17.15], [2.93, 6.208, -17.09], [-3.03, 4.101, -17.092], [-7.511, 7.273, -17.083], [-2.294, 6.771, -17.068], [-0.8, 2.485, -17.087], [0.696, 7.83, -17.082], [2.189, 3.554, -17.056], [-4.519, 8.352, -17.051], [-1.524, 9.426, -17.075], [-5.239, 5.701, -17.04], [-3.791, 10.986, -17.033], [1.408, 5.665, -14.966], [-1.523, 4.633, -14.971], [-0.797, 7.232, -14.928], [0.684, 3.089, -14.914], [-2.271, 1.937, -14.902], [-6.744, 5.156, -14.865], [-3.789, 6.241, -14.835], [-5.247, 10.487, -14.806], [-6.065, 7.814, -14.826], [-0.016, 0.384, -14.828], [-2.976, 8.894, -14.81], [-4.518, 3.56, -14.771], [-0.228, 5.529, -12.799], [2.622, 6.328, -12.714], [-2.555, 3.642, -12.73], [-5.385, 5.324, -12.649], [-4.47, 8.161, -12.651], [-3.528, 11.48, -12.606], [-1.174, 8.52, -12.586], [1.108, 1.839, -12.578], [0.018, 5.05, -10.113], [-4.359, 11.144, -10.016], [-4.567, 5.108, -9.97], [-6.733, 9.612, -10.153], [-2.085, 9.55, -9.797], [-2.279, 3.516, -9.707], [-4.586, 6.454, -7.717], [-2.233, 7.742, -7.747], [-8.878, 6.331, -7.834], [-6.763, 7.924, -7.875], [0.042, 6.379, -7.79], [2.273, 7.824, -7.862], [-4.468, 4.912, -5.585], [-2.234, 9.564, -5.585], [-4.468, 11.288, -5.585], [2.234, 3.188, -5.585], [0.0, 4.912, -5.585], [-2.234, 3.188, -5.585], [-4.468, 6.376, -3.351], [-2.234, 7.841, -3.351], [-8.936, 6.376, -3.351], [-6.702, 7.841, -3.351], [0.0, 6.376, -3.351], [2.234, 7.841, -3.351], [-4.468, 4.912, -1.117], [-2.234, 9.564, -1.117], [-4.468, 11.288, -1.117], [2.234, 3.188, -1.117], [0.0, 4.912, -1.117], [-2.234, 3.188, -1.117], [-4.468, 6.376, 1.117], [-2.234, 7.841, 1.117], [-8.936, 6.376, 1.117], [-6.702, 7.841, 1.117], [0.0, 6.376, 1.117], [2.234, 7.841, 1.117], [-4.468, 4.912, 3.351], [-2.234, 9.564, 3.351], [-4.468, 11.288, 3.351], [2.234, 3.188, 3.351], [0.0, 4.912, 3.351], [-2.234, 3.188, 3.351], [-4.468, 6.376, 5.585], [-2.234, 7.841, 5.585], [-8.936, 6.376, 5.585], [-6.702, 7.841, 5.585], [0.0, 6.376, 5.585], [2.234, 7.841, 5.585], [-4.471, 4.914, 7.795], [-2.265, 9.591, 7.806], [-4.501, 11.293, 7.81], [2.234, 3.095, 7.943], [0.03, 4.903, 7.762], [-2.215, 3.218, 7.797], [-4.596, 6.575, 9.875], [-8.832, 6.448, 10.048], [2.231, 7.835, 9.988], [-2.209, 7.804, 10.018], [0.048, 6.354, 10.019], [-6.722, 7.961, 10.276], [-2.409, 9.996, 11.698], [-2.208, 3.574, 11.771], [0.354, 4.511, 11.838], [-4.899, 11.091, 11.999], [-4.513, 5.064, 12.183], [0.972, 5.022, 14.502], [0.4, 1.145, 14.673], [-5.215, 11.429, 14.67], [-5.444, 8.428, 14.733], [-1.433, 6.888, 14.711], [-4.46, 5.593, 14.779], [-2.461, 10.167, 14.883], [-2.125, 3.326, 14.892], [-2.731, 5.529, 16.881], [-7.223, 8.685, 16.896], [-1.283, 1.259, 16.924], [-4.293, 9.743, 16.934], [-7.968, 5.994, 16.938], [0.204, 6.574, 16.965], [2.388, 4.999, 16.964], [-2.017, 8.221, 17.023], [-4.957, 7.048, 17.018], [-0.479, 3.91, 17.036], [-5.681, 4.459, 17.1], [-3.527, 2.828, 17.093], [-4.985, 11.883, 19.157], [0.203, 1.77, 19.159], [-3.5, 7.628, 19.183], [-6.495, 6.579, 19.174], [-1.274, 6.029, 19.177], [-2.025, 3.369, 19.192], [-5.743, 9.227, 19.183], [0.969, 4.435, 19.199], [1.701, 7.087, 19.208], [-2.764, 10.3, 19.223], [-0.544, 8.673, 19.232], [-4.227, 4.975, 19.248], [2.45, 4.969, 21.432], [-7.234, 8.684, 21.414], [-7.979, 6.037, 21.422], [0.221, 6.553, 21.433], [-0.524, 3.904, 21.435], [-1.27, 1.247, 21.41], [-2.016, 8.149, 21.442], [-2.754, 5.499, 21.43], [-3.5, 2.834, 21.452], [-4.258, 9.751, 21.412], [-4.996, 7.096, 21.434], [-5.741, 4.44, 21.43], [0.954, 4.433, 23.666], [0.206, 1.78, 23.67], [-5.005, 11.878, 23.653], [-1.268, 6.024, 23.692], [-2.014, 3.368, 23.671], [1.704, 7.091, 23.686], [-3.504, 7.621, 23.658], [-4.238, 4.96, 23.678], [-0.521, 8.684, 23.672], [-5.75, 9.216, 23.655], [-6.486, 6.558, 23.657], [-2.761, 10.279, 23.657]]}}, {"contact_face": "(110)", "contact_strains_percent": [0.6, -0.3], "area_angstrom2": 57.0, "formula": "Cd12Te28W48Zn14", "electron_barrier_eV": 0.08, "hole_barrier_eV": 1.4, "interface_energy_J_per_m2": 2.16, "k_mesh": [4, 4, 1], "largest_force_eV_per_angstrom": 0.043, "relaxation_settled": true, "thickest_mixed_layer_angstrom": 0.0, "contact_atoms": 48, "contact_atoms_over_3.6_angstrom_from_the_semiconductors": 32, "structure_from_the_learned_potential": {"lattice_angstrom": [[4.468, 6.376, 0.0], [-4.468, 6.376, 0.0], [0.013, -1.593, 43.023]], "species": ["W", "W", "W", "W", "W", "W", "W", "W", "W", "W", "W", "W", "W", "W", "W", "W", "Te", "Zn", "Zn", "Te", "Te", "Cd", "Te", "Te", "Cd", "Zn", "Te", "Zn", "Te", "Te", "Cd", "Te", "Cd", "Zn", "Te", "Zn", "Te", "Te", "Cd", "Te", "Cd", "Zn", "Te", "Zn", "Te", "Te", "Cd", "Te", "Cd", "Zn", "Te", "Zn", "Te", "Te", "Cd", "Te", "Cd", "Zn", "Zn", "Te", "Te", "Cd", "Te", "Te", "Cd", "Te", "Te", "Zn", "Zn", "Te", "W", "W", "W", "W", "W", "W", "W", "W", "W", "W", "W", "W", "W", "W", "W", "W", "W", "W", "W", "W", "W", "W", "W", "W", "W", "W", "W", "W", "W", "W", "W", "W"], "cartesian_positions_angstrom": [[-2.24, 6.694, -17.075], [2.227, 6.642, -17.065], [0.008, 5.064, -17.048], [-0.021, 11.441, -17.049], [-0.002, 1.892, -17.035], [-0.01, 8.268, -17.034], [2.227, 3.467, -17.013], [-2.24, 3.475, -17.012], [-2.24, 5.155, -14.955], [2.229, 8.196, -14.888], [-0.01, 0.285, -14.868], [-0.004, 6.662, -14.867], [2.226, 5.056, -14.794], [-2.241, 8.257, -14.795], [-0.028, 3.478, -14.708], [0.015, 9.853, -14.709], [-2.242, 3.59, -12.78], [3.638, 5.301, -12.586], [0.818, 5.314, -12.585], [0.552, 1.707, -12.578], [-0.569, 8.091, -12.578], [-2.245, 9.257, -10.125], [0.184, 4.915, -9.998], [-0.196, 11.288, -9.996], [-2.238, 3.537, -9.765], [-4.518, 6.395, -7.764], [-2.237, 7.751, -7.81], [0.048, 6.397, -7.764], [2.231, 7.896, -7.854], [0.0, 11.288, -5.585], [2.234, 3.188, -5.585], [0.0, 4.912, -5.585], [2.234, 9.564, -5.585], [-4.468, 6.376, -3.351], [-2.234, 7.841, -3.351], [0.0, 6.376, -3.351], [2.234, 7.841, -3.351], [0.0, 11.288, -1.117], [2.234, 3.188, -1.117], [0.0, 4.912, -1.117], [2.234, 9.564, -1.117], [-4.468, 6.376, 1.117], [-2.234, 7.841, 1.117], [0.0, 6.376, 1.117], [2.234, 7.841, 1.117], [0.0, 11.288, 3.351], [2.234, 3.188, 3.351], [0.0, 4.912, 3.351], [2.234, 9.564, 3.351], [-4.468, 6.376, 5.585], [-2.234, 7.841, 5.585], [0.0, 6.376, 5.585], [2.234, 7.841, 5.585], [0.039, 11.274, 7.816], [2.241, 3.228, 7.755], [-0.028, 4.899, 7.817], [2.243, 9.518, 7.83], [-4.394, 6.392, 9.992], [-0.066, 6.394, 9.992], [2.238, 7.718, 10.049], [-2.232, 7.916, 10.044], [2.245, 3.543, 11.967], [0.207, 11.278, 12.217], [-0.183, 4.905, 12.217], [2.246, 9.25, 12.339], [0.564, 8.079, 14.796], [-0.555, 1.707, 14.796], [-0.831, 5.309, 14.804], [-3.635, 5.309, 14.804], [2.24, 3.592, 14.993], [-0.019, 9.844, 16.928], [0.029, 3.469, 16.93], [-2.229, 5.049, 17.013], [2.239, 8.248, 17.014], [0.001, 6.653, 17.088], [0.009, 0.277, 17.087], [-2.225, 8.191, 17.104], [2.24, 5.147, 17.176], [2.24, 3.471, 19.233], [-2.228, 3.464, 19.232], [0.002, 1.889, 19.253], [0.01, 8.265, 19.253], [0.022, 11.438, 19.268], [-0.009, 5.061, 19.269], [-2.228, 6.64, 19.284], [2.24, 6.69, 19.293], [2.24, 8.261, 21.498], [-2.228, 5.069, 21.499], [0.007, 0.288, 21.502], [0.005, 6.665, 21.502], [-2.228, 8.257, 21.503], [0.009, 3.475, 21.49], [0.002, 9.852, 21.49], [2.24, 5.068, 21.507], [-2.228, 3.476, 23.732], [-2.228, 6.67, 23.744], [0.002, 1.884, 23.751], [0.009, 8.261, 23.751], [2.239, 3.476, 23.742], [0.006, 5.071, 23.741], [0.006, 11.447, 23.741], [2.24, 6.665, 23.742]]}, "structure_relaxed_in_r2scan": {"lattice_angstrom": [[4.468, 6.376, 0.0], [-4.468, 6.376, 0.0], [0.016, -1.6, 43.013]], "species": ["W", "W", "W", "W", "W", "W", "W", "W", "W", "W", "W", "W", "W", "W", "W", "W", "Te", "Zn", "Zn", "Te", "Te", "Cd", "Te", "Te", "Cd", "Zn", "Te", "Zn", "Te", "Te", "Cd", "Te", "Cd", "Zn", "Te", "Zn", "Te", "Te", "Cd", "Te", "Cd", "Zn", "Te", "Zn", "Te", "Te", "Cd", "Te", "Cd", "Zn", "Te", "Zn", "Te", "Te", "Cd", "Te", "Cd", "Zn", "Zn", "Te", "Te", "Cd", "Te", "Te", "Cd", "Te", "Te", "Zn", "Zn", "Te", "W", "W", "W", "W", "W", "W", "W", "W", "W", "W", "W", "W", "W", "W", "W", "W", "W", "W", "W", "W", "W", "W", "W", "W", "W", "W", "W", "W", "W", "W", "W", "W"], "cartesian_positions_angstrom": [[-2.238, 6.686, -17.058], [2.23, 6.652, -17.064], [0.001, 5.064, -17.043], [-0.009, 11.44, -17.043], [-0.001, 1.895, -17.026], [-0.007, 8.271, -17.026], [2.23, 3.473, -17.007], [-2.238, 3.483, -17.014], [-2.238, 5.11, -14.919], [2.23, 8.208, -14.885], [-0.013, 0.289, -14.857], [0.005, 6.665, -14.856], [2.23, 5.076, -14.794], [-2.238, 8.258, -14.812], [0.001, 3.459, -14.734], [-0.009, 9.835, -14.734], [-2.238, 3.563, -12.743], [3.622, 5.272, -12.603], [0.839, 5.272, -12.602], [0.566, 1.694, -12.553], [-0.574, 8.07, -12.553], [-2.238, 9.269, -10.152], [0.184, 4.921, -9.995], [-0.192, 11.298, -9.994], [-2.238, 3.563, -9.773], [-4.517, 6.391, -7.796], [-2.235, 7.763, -7.795], [0.046, 6.391, -7.796], [2.232, 7.906, -7.846], [0.0, 11.288, -5.585], [2.234, 3.188, -5.585], [0.0, 4.912, -5.585], [2.234, 9.564, -5.585], [-4.468, 6.376, -3.351], [-2.234, 7.841, -3.351], [0.0, 6.376, -3.351], [2.234, 7.841, -3.351], [0.0, 11.288, -1.117], [2.234, 3.188, -1.117], [0.0, 4.912, -1.117], [2.234, 9.564, -1.117], [-4.468, 6.376, 1.117], [-2.234, 7.841, 1.117], [0.0, 6.376, 1.117], [2.234, 7.841, 1.117], [0.0, 11.288, 3.351], [2.234, 3.188, 3.351], [0.0, 4.912, 3.351], [2.234, 9.564, 3.351], [-4.468, 6.376, 5.585], [-2.234, 7.841, 5.585], [0.0, 6.376, 5.585], [2.234, 7.841, 5.585], [0.038, 11.286, 7.804], [2.24, 3.226, 7.788], [-0.024, 4.91, 7.804], [2.241, 9.518, 7.859], [-4.387, 6.383, 10.016], [-0.06, 6.383, 10.017], [2.244, 7.724, 10.044], [-2.223, 7.925, 10.052], [2.248, 3.562, 11.998], [0.208, 11.294, 12.217], [-0.18, 4.917, 12.219], [2.248, 9.262, 12.378], [0.58, 8.067, 14.776], [-0.556, 1.691, 14.775], [-0.83, 5.272, 14.827], [-3.614, 5.272, 14.826], [2.246, 3.554, 14.966], [0.019, 9.824, 16.954], [0.006, 3.448, 16.954], [-2.222, 5.071, 17.019], [2.246, 8.252, 17.035], [0.002, 6.659, 17.076], [0.022, 0.283, 17.076], [-2.222, 8.2, 17.104], [2.246, 5.1, 17.139], [2.246, 3.478, 19.238], [-2.222, 3.463, 19.231], [0.011, 1.89, 19.246], [0.014, 8.267, 19.246], [0.017, 11.435, 19.266], [0.008, 5.059, 19.266], [-2.222, 6.642, 19.281], [2.246, 6.681, 19.275], [2.246, 8.263, 21.492], [-2.222, 5.068, 21.503], [0.013, 0.288, 21.498], [0.012, 6.664, 21.498], [-2.222, 8.256, 21.496], [0.014, 3.474, 21.486], [0.01, 9.85, 21.486], [2.246, 5.072, 21.506], [-2.222, 3.474, 23.727], [-2.222, 6.672, 23.74], [0.012, 1.882, 23.747], [0.013, 8.258, 23.747], [2.246, 3.473, 23.73], [0.011, 5.071, 23.737], [0.013, 11.447, 23.737], [2.246, 6.661, 23.742]]}}], "notes_on_the_results": {"notes": ["in cell 1 the two interfaces together are rich in the semiconductor's anions, as the search could choose among a face's endings and add atoms; a real contact with fewer to draw on could have another barrier", "at electron barriers under 0.16 eV the Fermi level is inside r²SCAN's own conduction band, whose electrons may hold the barrier up", "the search could add or remove atoms at the chemical potentials given, as if from a reservoir, and the interface energy includes what that gained; had the two crystals been their only source, with pure elements left over or the alloy's proportions shifted, the same cells would give 2.30 J/m², or less if those elements reacted in turn"]}, "run_times": ["structure search with the learned potential PET-MAD, 4 runs (99 to 153 atoms): 572 to 728 s each on 16 vCPUs (AMD EPYC).", "r²SCAN relaxation in our DFT code, 2 runs (102 to 153 atoms): 259 to 594 s each on 16 vCPUs (Intel Xeon).", "r²SCAN single point in our DFT code (153 atoms): 361 s on 60 vCPUs (Intel Xeon).", "r²SCAN single point in our DFT code (102 atoms): 373 s on 16 vCPUs (Intel Xeon)."]}